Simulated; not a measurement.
{"formula": "Ti2Rh3Ga", "space_group": "P-3m1", "property": "Bader charges", "method": {"name": "r²SCAN, with Bader's analysis of the density", "program": "our DFT code", "known_error": "In our tests on over 100 crystals, our DFT code's and VASP's mean charges of an element differed by 0.01 e in the median, and by about 0.3 e at most, in perchlorates, where our DFT code's match a calculation with all the electrons."}, "notes": ["Sites are numbered by element in the order of the structure's list, and are given only where an element's atoms differ by 0.05 e or more.", "A Bader charge is not an oxidation state: in a salt it's usually smaller, and in an alloy it also counts how the atoms share the space.", "Our own script averages the atoms' charges, and gives any maximum of the density on a bond between two like atoms of a non-metal or metalloid to those atoms.", "Electrons between the atoms, as in an electride, count as an atom's unless the density has a maximum there."], "values": {"mean_charges_e": {"Ti": 1.48, "Rh": -1.12, "Ga": 0.39}, "charges_of_unlike_sites_e": {"Ti1": 1.45, "Ti2": 1.52, "Ti3": 1.48, "Rh1": -1.06, "Rh2": -0.96, "Rh3": -1.34}, "mean_basin_volumes_Å3": {"Ti": 9.3, "Rh": 18.4, "Ga": 11.9}}, "structure": {"cell": {"a": 4.299, "c": 10.716}, "sites": [["Ti", "1a", 0, 0, 0], ["Ti", "1b", 0, 0, 0.5], ["Ti", "2d", "1/3", "2/3", 0.1699], ["Rh", "2c", 0, 0, 0.2535], ["Rh", "2d", "1/3", "2/3", 0.4186], ["Rh", "2d", "1/3", "2/3", 0.9042], ["Ga", "2d", "1/3", "2/3", 0.6628]], "relaxed_in": "r²SCAN", "starting_structure": "a calculated one from the Alexandria database"}, "ground_state": {"method": "r²SCAN", "program": "our DFT code", "energy_above_hull_meV_per_atom": 48, "magnetic_order": "none"}, "run_times": {"this_property": ["Our DFT code, r²SCAN single point with Bader charges (12 atoms, 576 k-points): 31 s on 4 vCPUs (AMD EPYC)."]}}